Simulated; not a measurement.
{"formula": "B2O3", "space_group": "Cmc2_1", "property": "point defect", "of": {"defect": "O vacancy", "site": ["O", "4a", 0, 0.2453, 0.9325]}, "method": {"name": "HSE06 supercell at one k-point, with the atoms held where r²SCAN left them after a search in PBEsol, and corrected for its size", "program": "VASP 6.6.1, with our DFT code for the band gap and the permittivities, and pydefect 0.10.1 for the correction", "known_error": "Seven anion vacancies' levels were 0.5 eV from measured ones on average."}, "notes": ["The remaining notes are on the crystal's structure and ground state.", "The measured crystal that matches it was made under high pressure, and may be only metastable at normal pressure.", "A real form can lie above another if it is made at high pressure or temperature. DFT can also misrank two forms, as r²SCAN puts rutile above anatase, and hcp Co above bcc.", "The gap in r²SCAN is typically 20 to 30% too narrow, by our tests."], "caution": "Some of these results are doubtful; see the notes after them.", "structure": {"cell": {"a": 7.809, "b": 4.617, "c": 4.132}, "sites": [["B", "8b", 0.1651, 0.1591, 0], ["O", "4a", 0, 0.2453, 0.9325], ["O", "8b", 0.2091, 0.1304, 0.3505]], "relaxed_in": "r²SCAN", "starting_structure": "a measured one from the Crystallography Open Database"}, "values": {"host_band_gap_eV": 10.64, "stable_charges": [2, 0, -1, -2], "further_charges_may_be_stable": true, "transition_levels": [{"charges": "+2/0", "above_valence_band_eV": 3.68, "below_conduction_band_eV": 6.96}, {"charges": "0/-1", "above_valence_band_eV": 7.08, "below_conduction_band_eV": 3.55}, {"charges": "-1/-2", "above_valence_band_eV": 7.31, "below_conduction_band_eV": 3.33}]}, "ground_state": {"method": "r²SCAN", "program": "our DFT code", "energy_above_hull_meV_per_atom": 11, "magnetic_order": "none"}, "notes_on_the_results": {"notes": ["Charges from +2 to −4 were calculated, in a supercell of 120 atoms whose images lie 10.0 Å apart. There, at one mean-value k-point, away from Γ, VASP relaxed 21 defect structures with PBEsol, and then, with r²SCAN, the best at each charge that the defect held. A relaxation stops, often at its first step in the second functional, once it is predicted to gain under 4 meV more in the first or 8 meV in the second, and that gain is counted. One that runs out of steps may have up to 50 meV left. The size correction (after Kumagai and Oba) uses a static permittivity of 6.1 to 6.3 by axis. Of two sites it is on the one that is lowest at a charge of +2, by 0.88 eV in PBEsol. Its other charges were started only there, and on another site its levels may differ.", "VASP then ran HSE06 on seven of the defect's structures and on the perfect cell, with the atoms held. Those are the states that were stable in r²SCAN or might become so, and the hybrid hasn't tested any other charge. The valence-band top is the perfect cell's highest level, moved by r²SCAN's step from its k-point to the true top, and the gap of 10.6 eV is HSE06's by our DFT code.", "The study in r²SCAN has these doubts. A charge more negative than −2 would be unusual for this defect, and isn't counted. Whether a charge more negative than −1 is stable isn't known, since that turns on an energy that this method can't give. The hybrid ran only on its structures, so a level beside a charge of −3 isn't settled here either.", "As the Fermi level rises through the gap, the defect's charge seems to go from +2 to 0, then −1, then −2, then −3, then −4. (+2/0) lies 3.68 eV above the valence-band top and 6.96 eV below the conduction-band bottom. It takes more than one electron at once (negative U), and there the charge +1 lies 0.66 eV higher. (0/−1) lies 7.08 eV above the valence-band top and 3.55 eV below the conduction-band bottom. (−1/−2) lies 7.31 eV above the valence-band top and 3.33 eV below the conduction-band bottom. (−2/−3) isn't settled, and came out 7.49 eV above the valence-band top and 3.15 eV below the conduction-band bottom. (−3/−4) isn't settled, and came out 7.97 eV above the valence-band top and 2.66 eV below the conduction-band bottom.", "Counting from the valence-band top, the study from r²SCAN's energies, in the same gap, has (+2/0) at 3.66 eV; (0/−1) at 7.03 eV; (−1/−3) at 7.37 eV; (−3/−4) at 8.00 eV. Not all of that study's levels are settled.", "At a charge of +2, its 2 nearest B (at first 1.38 Å away) move about 0.55 Å outwards. At a charge of 0, its 2 nearest B (at first 1.38 Å away) move about 0.25 Å inwards. At a charge of −1, with one unpaired electron and 75% of the atoms' spin on two B, its 2 nearest B (at first 1.38 Å away) move about 0.2 Å inwards. At a charge of −2, its 2 nearest B (at first 1.38 Å away) move by 0.2 to 0.6 Å inwards. At a charge of −3, with one unpaired electron and 67% of the atoms' spin on one B, one B atom nearby moves 1.3 Å, into the empty site, and then has 3 B at 1.65 to 1.90 Å, while 2 other B atoms move 0.7 Å towards the site.", "At a charge of −3 or −4 the defect has more electrons than its kind usually holds. The extra electrons may be trapped on the host's atoms beside it, and no run shows whether they would be lower if trapped far away.", "At a charge of −3 it has in effect become B on O's site beside a vacancy of B. No barrier to that change was calculated, so a plain vacancy may persist, with other levels. Only the nearest neighbours are listed, so longer bonds may be left out.", "The charge −1 is stable by only 0.11 eV, which is within this method's error, so it may not be stable at all. HSE06 often makes so wide a gap too narrow, by a few tenths of an eV or, in the widest, by over 2 eV, so levels may lie further from one edge or both than is given, and one just inside the true gap may be missed.", "The remaining notes are on the crystal's structure and ground state.", "The crystal lies 11 meV per atom above another structure of this formula, a measured one (COD 1510796) in space group P3_121."]}, "run_times": {"this_property": ["Our DFT code, r²SCAN single point (10 atoms, 120 k-points): 6 s on 4 vCPUs (AMD EPYC).", "Our DFT code, HSE06 single point with band energies (10 atoms, 64 k-points, bands at 4 k-points): 16 s on 16 vCPUs (AMD EPYC).", "Our DFT code, r²SCAN single point with band energies (10 atoms, 7×7×7 k-mesh, bands at 4 k-points): 8 s on 4 vCPUs (AMD EPYC).", "Our DFT code, r²SCAN DFPT Γ-point phonons, permittivity and Born charges with their ground state (10 atoms, 120 k-points, further k-points of its own for the field's response): 11 s on 16 vCPUs (AMD EPYC).", "pydefect, finite-size charge corrections, 30 runs: 2 to 3 s each on 4 vCPUs, summing to 75 s.", "Its runs, timed or not, include those on the perfect crystal, and the semilocal search for the defect's structures."]}}